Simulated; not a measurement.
{"formula": "C8H12CuN4O6V2", "space_group": "P2_1/c", "property": "magnetic ground state among collinear orders", "method": {"name": "r²SCAN+rVV10", "program": "dft", "known_error": "On insulators without a U in our tests, it told rightly whether a magnet has a net moment or is an antiferromagnet in 124 of 135, missed measured ordered moments by 0.4 μB on average, and gave an order to 9 of 22 that really have none. Its competing phases and elements may have used any of our builds. Put on one zero, their energies agreed within 0.13 meV per atom in nine of ten, but about one magnetic run in fifty ended in another state."}, "notes": ["The moments are spins alone, and a site's is that within a sphere whose radius is about 0.4 of its atom's shortest bond.", "A label such as O1 counts that element's sites, in the structure's order.", "r²SCAN binds monovalent Cu in oxides too weakly against divalent Cu and the metal, by about 0.1 eV for each Cu atom in our test against measurement. So it makes Cu₂O unstable against CuO and Cu, though the real one is stable.", "This is the lowest state found from nine collinear starts.", "Without a U, the gap in r²SCAN+rVV10 of a compound with moments on an open d shell can be several times too narrow."], "caution": "Some of these results are doubtful; see the notes after them.", "structure": {"cell": {"a": 7.568, "b": 5.28, "c": 16.891, "beta": 101.69}, "sites": [["Cu", "2a", 0, 0, 0], ["V", "4e", 0.0605, 0.0145, 0.8076], ["C", "4e", 0.2104, 0.5386, 0.9705], ["C", "4e", 0.2675, 0.6588, 0.0959], ["C", "4e", 0.3217, 0.139, 0.5136], ["C", "4e", 0.4701, 0.1824, 0.6613], ["O", "4e", 0.0306, 0.0631, 0.1131], ["O", "4e", 0.0911, 0.7318, 0.7528], ["O", "4e", 0.2546, 0.1481, 0.8368], ["N", "4e", 0.177, 0.7237, 0.0228], ["N", "4e", 0.356, 0.0593, 0.5925], ["H", "4e", 0.1523, 0.543, 0.907], ["H", "4e", 0.2673, 0.76, 0.1512], ["H", "4e", 0.3803, 0.1916, 0.9944], ["H", "4e", 0.3989, 0.1906, 0.7114], ["H", "4e", 0.4042, 0.577, 0.8207], ["H", "4e", 0.4987, 0.6268, 0.3558]], "relaxed_in": "r²SCAN+rVV10", "starting_structure": "a measured one from the Crystallography Open Database"}, "values": {"magnetic_order": "ferromagnetic", "kind_of_order_is_decided_in_this_method": false, "net_moment_μB_per_formula_unit": 1.0, "magnetisation_T": 0.035, "site_moments_μB": {"Cu": 0.65, "O1": 0.07, "N1": 0.05}}, "ground_state": {"method": "r²SCAN+rVV10", "program": "dft", "energy_above_hull_meV_per_atom": 178}, "notes_on_the_results": {"notes": ["The lowest orders that were compared lie within 1 meV per magnetic atom of each other, so in this method the crystal would order only below about 10 K, if at all, unless other pairs of spins couple more strongly.", "The magnetic order is undecided, since the lowest states are too close to rank with confidence. One of them has opposed spins and no net moment, and the values are for another."]}}